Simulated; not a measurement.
{"formula": "YAlC", "space_group": "Cmcm", "property": "Seebeck coefficient against doping and temperature", "of": {"carriers": "electrons"}, "method": {"name": "Boltzmann equation at a constant relaxation time, on HSE06's bands with spin–orbit coupling, as our own script fitted them to its levels and r²SCAN's", "program": "The DFT code and BoltzTraP2 26.3.1", "known_error": "In our tests on five undoped semimetals at 300 K, it had the wrong sign in two, and missed the measured coefficients by 8 to 79 μV/K, while it gave another, Fe₂VAl, a false gap of about 1 eV. In later tests with the DFT code on ScAs and WSi₂, whose bands overlap by over 1 eV, it had the right signs, and missed their small coefficients by up to 7 μV/K. Our only test on a doped crystal whose bands overlap by over 0.1 eV in r²SCAN was Cu₃SbSe₄, which is really a semiconductor, and there it missed measured coefficients by up to 370 μV/K."}, "notes": ["Each mass is that of one parabolic band with as many electrons and the same conductivity or Seebeck coefficient. Those are of the electrons alone, and count the undoped crystal's own among them.", "The values without an axis are for grains of all orientations side by side.", "While one sign of carrier conducts, the coefficient depends on how the relaxation time changes with energy, and not on its length. The second set of values has scattering in proportion to the density of states, which in doped crystals missed measurements by more, nearly always falling short, and sometimes had the wrong sign. Among undoped semimetals it had the measured sign in CoSi, NbP, NbAs, TaAs and ScAs, but on r²SCAN's bands not in Fe₂VAl.", "Doping only moves the Fermi level in the static crystal's bands, which is crude at 10²¹ per cm³. Phonon drag and polarons are left out, and whether the crystal can be so doped or so heated isn't calculated."], "caution": "Some of these results are doubtful; see the notes after them.", "structure": {"cell": {"a": 3.401, "b": 11.404, "c": 5.036}, "sites": [["Y", "4c", 0, 0.1723, 0.25], ["Al", "4c", 0, 0.4293, 0.25], ["C", "4c", 0, 0.8277, 0.25]], "relaxed_in": "r²SCAN+rVV10", "starting_structure": "a calculated one from the Materials Cloud three-dimensional crystals database, as copied in the data set Massive Atomic Diversity"}, "values": {"net_doping_per_cm3": [1e+18, 1e+19, 1e+20, 1e+21], "seebeck_coefficient_microvolt_per_K": {"300 K": [-9, -9, -8, -5], "600 K": [-15, -15, -15, -11], "900 K": [-17, -17, -18, -17]}, "seebeck_coefficient_with_scattering_by_density_of_states_microvolt_per_K": {"300 K": [0, 0, 0, 3], "600 K": [4, 4, 4, 6], "900 K": [8, 8, 8, 10]}, "seebeck_coefficient_by_axis_microvolt_per_K": {"a": {"300 K": [-20, -20, -18, -7], "600 K": [-34, -34, -32, -16], "900 K": [-37, -37, -37, -25]}, "b": {"300 K": [-7, -7, -6, -2], "600 K": [-11, -11, -10, -4], "900 K": [-11, -11, -11, -7]}, "c": {"300 K": [-6, -6, -5, -5], "600 K": [-10, -10, -10, -11], "900 K": [-13, -13, -13, -17]}}, "conductivity_over_relaxation_time_1e18_per_ohm_m_s": {"300 K": [170, 170, 170, 190], "600 K": [160, 160, 170, 190], "900 K": [160, 160, 170, 190]}, "conductivity_over_relaxation_time_by_axis_1e18_per_ohm_m_s": {"a": {"300 K": [110, 110, 110, 130], "600 K": [100, 100, 110, 130], "900 K": [100, 100, 100, 130]}, "b": {"300 K": [130, 130, 130, 140], "600 K": [130, 130, 130, 140], "900 K": [130, 130, 130, 140]}, "c": {"300 K": [260, 260, 270, 290], "600 K": [260, 260, 270, 290], "900 K": [270, 270, 270, 290]}}, "undoped_seebeck_coefficient_microvolt_per_K": {"300 K": -9, "600 K": -15, "900 K": -17}, "undoped_seebeck_coefficient_with_scattering_by_density_of_states_microvolt_per_K": {"300 K": 0, "600 K": 5, "900 K": 8}, "undoped_seebeck_coefficient_by_axis_microvolt_per_K": {"a": {"300 K": -20, "600 K": -34, "900 K": -37}, "b": {"300 K": -7, "600 K": -11, "900 K": -11}, "c": {"300 K": -6, "600 K": -10, "900 K": -13}}, "undoped_conductivity_over_relaxation_time_1e18_per_ohm_m_s": {"300 K": 170, "600 K": 160, "900 K": 160}, "undoped_conductivity_over_relaxation_time_by_axis_1e18_per_ohm_m_s": {"a": {"300 K": 110, "600 K": 100, "900 K": 100}, "b": {"300 K": 130, "600 K": 130, "900 K": 130}, "c": {"300 K": 260, "600 K": 260, "900 K": 270}}, "undoped_carriers_of_each_sign_per_cm3": {"300 K": 8.3e+20, "600 K": 8.5e+20, "900 K": 8.8e+20}, "fermi_level_above_the_conduction_band_bottom_eV": {"300 K": [0.53, 0.53, 0.55, 0.68], "600 K": [0.53, 0.53, 0.54, 0.67], "900 K": [0.52, 0.52, 0.53, 0.67]}, "conductivity_mass_in_electron_masses": {"300 K": [0.23, 0.23, 0.23, 0.31], "600 K": [0.24, 0.24, 0.25, 0.32], "900 K": [0.26, 0.26, 0.26, 0.33]}, "seebeck_mass_in_electron_masses": {"300 K": [0.67, 0.67, 0.63, 0.55], "600 K": [0.66, 0.66, 0.65, 0.58], "900 K": [0.64, 0.64, 0.64, 0.63]}, "highest_power_factor_over_relaxation_time_1e10_W_per_m_K2_s": {"300 K": 1.4, "600 K": 3.8, "900 K": 5.5}, "doping_at_that_power_factor_per_cm3": {"300 K": 1e+17, "600 K": 1e+17, "900 K": 4e+20}, "seebeck_coefficient_at_that_power_factor_microvolt_per_K": {"300 K": -9, "600 K": -15, "900 K": -18}, "overlap_of_these_bands_eV": 1.26}, "ground_state": {"method": "r²SCAN+rVV10", "program": "dft", "energy_above_hull_meV_per_atom": 4, "magnetic_order": "none"}, "notes_on_the_results": {"notes": ["The bands are r²SCAN's, corrected by a fit to HSE06's own levels at 90 k-points. Near the edges the fit misses a point that is left out of it by about 12 meV, on average.", "The bands have an overlap of 1.26 eV, against an overlap of 1.09 eV in r²SCAN with spin–orbit coupling. A narrow gap or an overlap can change much with the method, and these results with it.", "Within 0.3 eV of their bottom, the conduction bands have minima at Γ (one valley).", "BoltzTraP2 interpolated the bands from 796 k-points that symmetry leaves distinct, and misses further points in and around the overlap by about 6 meV.", "If the real crystal has a gap, even HSE06 may leave it too narrow or closed, since the structure was relaxed without one, which can move the bonds that set it.", "The undoped crystal's own electrons and holes change the coefficient by 10 μV/K or more up to 10²¹ per cm³ at 300 K, up to 10²¹ at 600 K and up to 10²¹ at 900 K, and the second set's often at heavier doping and lower temperature too. Those values hang on the overlap, and on giving electrons and holes the same relaxation time.", "The undoped values hang on the overlap, and the coefficient above all on the assumption that electrons and holes have the same relaxation time. At 600 and 900 K the two sets disagree even in its sign, so the bands alone don't settle it.", "The highest power factor is sought among the dopings of 10¹⁷ to 10²¹ per cm³ that give the coefficient the carriers' own sign, and leave the Fermi level within 0.5 eV of the overlap. At 300 and 600 K it is still rising at one of those limits. At 300, 600 and 900 K its coefficient is under 100 μV/K in size, so the carriers' own conduction of heat would leave a poor thermoelectric."]}, "run_times": {"this_property": ["r²SCAN single point, 2 runs (6 atoms): 5 s (120 k-points) and 12 s (900 k-points) on 4 vCPUs (AMD EPYC).", "r²SCAN single point with band energies (6 atoms, 480 k-points, bands at 374 k-points): 9 s on 16 vCPUs (AMD EPYC).", "r²SCAN+SOC single point with band energies, 8 runs (6 atoms, 560 k-points): from 7 s (bands at 22 k-points) to 19 s (bands at 254 k-points) on 16 vCPUs, summing to 1.8 min.", "Gaussian-process model of a hybrid's correction to the bands, 4 runs: 1 s each on 4 vCPUs, summing to 4 s.", "HSE06+SOC single point with band energies, 3 runs (6 atoms, 72 k-points, light settings): from 4.0 min (bands at 20 k-points) to 4.4 min (bands at 28 k-points) on 16 vCPUs (AMD EPYC), summing to 12 min.", "BoltzTraP2, band interpolation and Boltzmann transport (6 atoms, 7 bands, 796 irreducible k-points): 35 s on 4 vCPUs (Intel Xeon).", "BoltzTraP2, band interpolation and search for valleys (6 atoms, 7 bands, 796 irreducible k-points): 29 s on 4 vCPUs (Intel Xeon).", "Together these used 3.9 vCPU-hours."]}}